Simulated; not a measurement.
{"formula": "BaAg3F12", "space_group": "R-3c", "property": "Bader charges", "method": {"name": "r²SCAN, with Bader's analysis of the density", "program": "our DFT code", "known_error": "In our tests on over 100 crystals, our DFT code's and VASP's mean charges of an element differed by 0.01 e in the median, and by about 0.3 e at most, in perchlorates, where our DFT code's match a calculation with all the electrons."}, "notes": ["A Bader charge is not an oxidation state: in a salt it's usually smaller, and in an alloy it also counts how the atoms share the space.", "Our own script averages the atoms' charges, and gives any maximum of the density on a bond between two like atoms of a non-metal or metalloid to those atoms.", "Electrons between the atoms, as in an electride, count as an atom's unless the density has a maximum there.", "The remaining notes are on the crystal's structure and ground state.", "Without a U, r²SCAN can turn an insulating oxide or halide with moments into a metal.", "r²SCAN can give a metal moments that are too large, or that the real one lacks, and can choose the wrong order."], "values": {"mean_charges_e": {"Ag": 1.57, "Ba": 1.77, "F": -0.54}, "mean_basin_volumes_Å3": {"Ag": 14.6, "Ba": 22.7, "F": 13.8}}, "structure": {"cell": {"a": 10.433, "c": 14.752}, "sites": [["Ag", "18e", 0.364, 0, 0.25], ["Ba", "6a", 0, 0, 0.25], ["F", "36f", 0.0284, 0.5097, 0.9167], ["F", "36f", 0.0836, 0.1834, 0.5892]], "relaxed_in": "r²SCAN", "starting_structure": "a calculated one from the Alexandria database"}, "ground_state": {"method": "r²SCAN", "program": "our DFT code", "energy_above_hull_meV_per_atom": 54, "magnetic_order": "ferromagnetic", "kind_of_order_is_decided_in_this_method": false}, "notes_on_the_results": {"notes": ["The remaining notes are on the crystal's structure and ground state.", "The ground state's Fermi level lies less than 0.1 eV below a gap of about 2.0 eV, with 2 holes between them for every 32 atoms."]}, "run_times": {"this_property": ["Our DFT code, r²SCAN single point with Bader charges (32 atoms, 200 k-points, spin-polarised): 98 s on 16 vCPUs (AMD EPYC)."]}}